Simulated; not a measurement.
{"step": "Ir(hfac)(CO)2* + O* → Ir(CO)2* + CF3C(O)2CHC(CF3)O*", "abbreviations": {"hfac": "hexafluoroacetylacetonate, C5HO2F6"}, "face": "Ir(211)", "about": "Part of a network of reactions for the thermal atomic layer deposition of Ir on itself. The slab was cut from the crystal at rev-vdW-DF2's lattice (a = 3.859 Å), and is 8.5 Å thick, with its lowest 50% of atoms held. It has (111) terraces three atoms wide, between (100) steps. In rev-vdW-DF2's tests of this slab with Cl, CO and an adatom, a finer k-mesh than the energies' moved an energy of adsorption by up to 0.008 eV (0.4%), a wider cell (where the site was the same) by 0.009 eV (0.5%), and more held layers by 0.02 eV (1.2%), where the percentages are of those energies' mean size.", "method": "Plane-wave PAW DFT in our DFT code. rev-vdW-DF2 made the structures and vibrations, from starts that learned potentials proposed, and r²SCAN+rVV10, optB88-vdW and RPBE are single points on those structures. optB88-vdW is close kin to rev-vdW-DF2, so their agreement shows little, and RPBE has no dispersion, so it binds large fragments too weakly. A star marks what is adsorbed. Each fragment is alone in its cell on a clean face, where a film that grows is crowded and rough. Energies are electronic, with no zero-point energy unless they say so. The slab is Ir120, with its lowest 60 atoms held, in a cell of 1.82 nm² by 27.5 Å, with a dipole correction. Its k-mesh is 2×2 shifted for structures and 2×2 shifted for energies, which are extrapolated from a Gaussian smearing of 0.2 eV. Each energy had a search for lower electronic states. rev-vdW-DF2's also tested for a magnet, and the other methods have spin only where it found one. Wavenumbers are with the slab held still, so by the reduced mass the stretch of a bond to one of its atoms is too low, by up to about half where that atom is much the lighter. Reactants and products are each at their lowest found, and apart, from runs that aren't among those timed here. For a metal complex that any cycle doses, a whole silane, H2, O2, O3 and N2O, that is only among the forms in which it lands from the gas. Atoms count as bonded within 1.22 times the sum of their covalent radii plus 0.1 Å, and hollows of different stacking aren't told apart.", "search": "The learned potential PET-MAD began 32 scans, and refined the lowest, which it also tried at 24 other places. Another learned potential climbed from 32 copies of the lowest tops. DFT tried 2 of the lowest paths, and a lower one may exist. Moves between sites and conformers are taken to be faster than the step. One calculator jumped between all these structures, which is the likely cause of any warning on its trajectory's energy.", "known_errors": ["Against 15 barriers of small molecules on Ru, Rh, Ir and NiAl, derived from measurements (three are those of functionals that match molecular beams, one of them RPBE), the mean absolute error was 0.41 eV (46% of the mean size) in rev-vdW-DF2, 0.50 (55%) in r²SCAN+rVV10, 0.35 (39%) in optB88-vdW and 0.16 (18%) in RPBE. On average rev-vdW-DF2 put the 7 from the gas 0.56 eV (77%) too low, the 5 splittings on the surface 0.29 eV (31%) too low and the 3 recombinations 0.28 eV (22%) too high. In rev-vdW-DF2, 29 differences between them of over 0.2 eV (0.87 on average) were 58% off, and 86% had the right sign. So rev-vdW-DF2 missed our pass mark (0.2 eV and 25%, with differences under 50% off and 85% right in sign). RPBE met it. Trends between faces are barely tested. No measured case had a halogen, a precursor or a large ligand, or was on Mo or a silicide.", "In all 26 whole reactions that were checked against tabulated enthalpies (of metal halides, carbonyls and RuO₄), all four methods put the way from the gaseous precursor to the film too far uphill, by a mean 1.6 to 1.9 eV a molecule (47% to 57% of the mean size). Their spread doesn't show this error, and how it's shared among the steps is unknown.", "A random 162 steps were searched again on PET-MAD alone, about three times as hard and from another seed. In rev-vdW-DF2 its top was over 0.1 eV lower (about 14% of a typical barrier) in 24, and that much higher in 11. Only 10 of the lower ones were converged saddles that lead to the products, and those were at most 0.5 eV lower.", "As a test of the program alone, VASP made r²SCAN+rVV10 single points on the same structures for 1099 steps of smaller fragments without spin. Its barriers differed from our DFT code's by a mean 0.004 eV (0.6% of their mean size), and by at most 0.03."], "outcome": "On the lowest proposed path DFT couldn't converge this step's saddle, so the barrier is only an estimate, which may be too high or too low. The top is no stationary point: DFT relaxed it with its reacting coordinates held where PET-MAD's path was highest, and with springs on any other bond within the adsorbate that was about to part. ", "reaction_energy_eV": {"rev-vdW-DF2": 0.24, "r²SCAN+rVV10": 0.25, "optB88-vdW": 0.31, "RPBE": 0.09, "range": "0.22 eV, 99% of their mean size (0.07 eV without RPBE)", "signs": "agree"}, "in_rev-vdW-DF2": {"apart": {"Ir(hfac)(CO)2*": "Ir to 5 Ir; C to 1 Ir (×4); O to 1 Ir", "O*": "O to 2 Ir", "Ir(CO)2*": "Ir to 5 Ir; C to 1 Ir", "CF3C(O)2CHC(CF3)O*": "O to 1 Ir (×3); C to 1 Ir (×2)"}, "at_the_top": {"bonds_to_the_slab_Å": {"Ir1–Ir(s)": [2.62, 2.72, 2.73, 2.74, 2.81], "C4–Ir(s)": [1.91], "C8–Ir(s)": [2.19], "O20–Ir(s)": [1.99, 2.03]}, "own_bonds_Å": {"Ir1–C2": 1.86, "C2–O3": 1.15, "Ir1–C4": 2.37, "C4–O5": 1.17, "O6–C7": 1.25, "C7–C8": 1.51, "C8–C10": 1.46, "Ir1–O11": 2.28, "C10–O11": 1.24, "C10–C12": 1.56, "C12–F13": 1.34, "C12–F14": 1.36, "C12–F15": 1.35, "C7–C16": 1.55, "C16–F17": 1.34, "C16–F18": 1.36, "C16–F19": 1.35}, "bader_charge_e": -1.2, "bader_charges_e": {"Ir1": 0.4, "C2": 0.98, "O3": -1.09, "C4": 0.86, "O5": -1.06, "O6": -1.11, "C7": 1.0, "C8": -0.12, "C10": 0.91, "O11": -1.08, "C12": 1.76, "F13": -0.63, "F14": -0.64, "F15": -0.61, "C16": 1.77, "F17": -0.62, "F18": -0.61, "F19": -0.62, "O20": -0.77}, "work_function_eV": {"clean": 5.53, "with_it": 5.95}, "d_band_centre_of_the_bonded_atoms_when_clean_eV": -2.05, "largest_move_of_a_slab_atom_Å": 0.19, "wavenumbers_cm-1": "288i 126i 33 38 42 45 53 57 62 64 73 81 99 104 119 127 147 176 179 229 237 243 260 295 330 399 407 410 425 435 445 451 466 476 496 498 501 539 560 615 663 693 716 779 821 948 995 1056 1062 1081 1125 1141 1190 1212 1352 1464 1557 1895 1998 3023", "structure_Å": "Ir1 0.00 0.00 0.91; C2 0.48 -1.31 2.14; O3 0.77 -2.16 2.87; C4 -1.93 0.89 1.95; O5 -1.95 1.01 3.11; O6 3.40 -0.26 2.18; C7 3.86 0.85 2.54; C8 3.26 2.21 2.22; H9 3.81 3.00 2.75; C10 1.82 2.44 2.37; O11 0.83 1.72 2.15; C12 1.43 3.79 3.07; F13 0.25 4.24 2.64; F14 2.36 4.77 2.88; F15 1.35 3.56 4.40; C16 4.80 0.85 3.77; F17 5.59 -0.23 3.77; F18 4.04 0.82 4.90; F19 5.58 1.95 3.84; O20 5.23 1.14 1.16; Ir(s) -0.25 1.48 -1.36; Ir(s) 0.31 -1.25 -1.38; Ir(s) 2.14 0.54 -0.72; Ir(s) -1.94 -1.69 0.01; Ir(s) -2.49 1.02 0.12; Ir(s) 4.01 2.42 0.17; Ir(s) 4.62 -0.43 0.11"}}, "notes": ["Whatever has over nine atoms other than H is in a wider cell than the rest. Each energy is taken against its own cell's clean slab."], "run_times": ["a search for a fragment's poses with the learned potential PET-MAD (139 atoms): 3,022 s on 16 vCPUs (AMD EPYC).", "a search for a step's saddles with the learned potential PET-MAD (140 atoms): 3,454 s on 16 vCPUs (AMD EPYC).", "rev-vdW-DF2 search for a saddle and its ends in our DFT code, with the learned potential PET-MAD choosing the steps, 2 runs (140 atoms): 4,117 to 4,440 s each on 16 vCPUs (Intel Xeon).", "rev-vdW-DF2 relaxation of a slab in our DFT code (120 atoms): 117 s on 16 vCPUs (AMD EPYC).", "rev-vdW-DF2 single point on a slab in our DFT code, with a search for lower electronic states, 3 runs (120 to 140 atoms): 104 to 699 s each on 16 vCPUs (AMD EPYC).", "r²SCAN+rVV10 single point on a slab in our DFT code, with a search for lower electronic states, 2 runs (120 to 140 atoms): 311 to 386 s each on 16 vCPUs (AMD EPYC).", "optB88-vdW single point on a slab in our DFT code, with a search for lower electronic states, 2 runs (120 to 140 atoms): 120 to 127 s each on 16 vCPUs (AMD EPYC, Intel Xeon).", "RPBE single point on a slab in our DFT code, with a search for lower electronic states, 2 runs (120 to 140 atoms): 76 to 125 s each on 16 vCPUs (AMD EPYC).", "searches for saddles and their ends with a learned potential, and not DFT (140 atoms): 24 s on one shared H100.", "rev-vdW-DF2 force constants of an adsorbate by finite differences in our DFT code, 4 runs (140 atoms): 1,359 to 3,072 s each on 16 vCPUs (AMD EPYC, Intel Xeon)."]}